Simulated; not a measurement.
{"formula": "In2Nb6VCl18", "space_group": "R-3", "property": "phonon spectrum", "method": {"name": "harmonic phonons by finite displacements in r²SCAN+U", "program": "The DFT code for the forces and phonopy 4.13 for the interpolation, with our own scripts for the force constants and sums", "known_error": "In our tests of r²SCAN on magnetic insulators, mostly with a U, the highest optical frequency at Γ, without any longitudinal shift, was typically 1% from the measured one and at worst 35% (17 crystals), and the entropy, which lacks the spins' part, up to 22% too low (4)."}, "notes": ["The force constants are from frozen waves at 4 distinct wavevectors, on a superlattice that is at least 18 Å across.", "The LO–TO splitting is from Born charges and ε∞ found by perturbation theory with PBEsol+U, on the crystal as relaxed in PBEsol+U, with a U of 2.4 eV on V, so the longitudinal modes and the highest frequency are less sure than the rest.", "The sums over the modes are given whether or not the crystal survives to each temperature, and leave out anharmonicity, thermal expansion and the spins' part.", "An instability between the calculated wavevectors could be missed, as could a weak one to a uniform strain.", "The Debye temperature is that of a Debye spectrum with the same mean frequency, and can lie far from the usual one, which rests on the sound waves.", "The dispersion's lines are in the reciprocal axes of the conventional cell, and run from Γ up to the wave that doubles the primitive cell. A point with * is interpolated, which is least sure for the lowest branches, and can make a real mode imaginary. At ζ = 0 the longitudinal modes have their shift for that direction.", "Wavevectors q are in the reciprocal axes of the conventional cell.", "The remaining notes are on the crystal's structure and ground state.", "In our tests on five chlorides and bromides, the gap in r²SCAN with a U was up to 1.5 eV too narrow.", "r²SCAN+U can choose the wrong magnetic order, or give one to a crystal that really has none."], "caution": "Some of these results are doubtful; see the notes after them.", "structure": {"cell": {"a": 9.193, "c": 25.333}, "sites": [["In", "6c", 0, 0, 0.2787], ["Nb", "18f", 0.0438, 0.2017, 0.5471], ["V", "3a", 0, 0, 0], ["Cl", "18f", 0.0298, 0.2414, 0.942], ["Cl", "18f", 0.0484, 0.2438, 0.1675], ["Cl", "18f", 0.0507, 0.2364, 0.3889]], "relaxed_in": "r²SCAN+U (U = 1 eV on V)", "starting_structure": "a calculated one from the Materials Cloud three-dimensional crystals database, as copied in the data set Massive Atomic Diversity"}, "values": {"has_imaginary_modes": null, "highest_frequency_cm-1": 367, "optical_frequencies_at_gamma_cm-1": [14, 14, 22, 22, 40, 44, 65, 65, 80, 109, 109, 115, 115, 115, 115, 120, 122, 122, 129, 134, 137, 145, 145, 147, 150, 150, 151, 151, 153, 157, 158, 158, 166, 166, 168, 168, 169, 169, 176, 177, 177, 182, 192, 192, 208, 208, 219, 221, 221, 228, 229, 234, 235, 235, 248, 248, 253, 264, 264, 264, 273, 275, 275, 282, 282, 283, 312, 312, 326, 326, 331, 336, 336, 339, 351, 361, 361, 367], "frequencies_at_zone_boundary_cm-1": {"q = (1/2, 0, 1/2)": [6, 22, 23, 24, 36, 42, 49, 53, 53, 60, 62, 68, 106, 109, 111, 113, 113, 114, 119, 120, 128, 128, 136, 137, 142, 142, 145, 148, 150, 150, 151, 152, 155, 156, 160, 162, 164, 164, 169, 170, 172, 172, 177, 180, 189, 201, 208, 208, 210, 216, 219, 224, 228, 228, 230, 237, 245, 249, 251, 252, 253, 264, 264, 274, 277, 281, 282, 282, 284, 310, 312, 327, 329, 334, 336, 340, 347, 352, 359, 360, 366], "q = (0, 1/2, 1)": [10, 12, 20, 28, 38, 46, 48, 51, 59, 63, 66, 66, 101, 107, 108, 114, 116, 117, 120, 121, 125, 128, 130, 134, 143, 146, 147, 148, 150, 151, 153, 154, 155, 158, 160, 163, 168, 168, 168, 169, 169, 176, 179, 179, 182, 194, 197, 208, 215, 218, 219, 221, 227, 234, 234, 237, 237, 249, 251, 251, 253, 264, 270, 275, 277, 279, 281, 281, 283, 308, 312, 328, 332, 335, 339, 341, 346, 352, 355, 358, 367], "q = (0, 0, 3/2)": [12, 12, 22, 22, 40, 40, 40, 51, 55, 55, 64, 74, 107, 107, 111, 111, 114, 118, 118, 125, 125, 128, 130, 139, 144, 144, 148, 148, 150, 151, 152, 152, 154, 154, 155, 162, 162, 166, 172, 172, 172, 173, 176, 176, 181, 208, 208, 209, 209, 219, 219, 227, 227, 229, 229, 237, 243, 249, 249, 251, 256, 264, 264, 277, 277, 282, 282, 282, 283, 308, 308, 331, 331, 337, 337, 339, 347, 348, 359, 359, 367]}, "dispersion_cm-1": {"(ζ, 0, 0)": {"ζ = 0": [0, 0, 0, 14, 22, 22, 37, 40, 44, 65, 65, 80, 109, 109, 115, 115, 115, 115, 120, 122, 122, 129, 135, 137, 145, 145, 147, 150, 151, 151, 152, 153, 157, 158, 158, 166, 166, 168, 168, 169, 170, 176, 177, 177, 182, 192, 193, 208, 208, 219, 221, 228, 229, 233, 234, 235, 237, 248, 248, 253, 264, 265, 265, 273, 275, 279, 282, 282, 283, 312, 312, 326, 326, 331, 336, 339, 346, 351, 361, 361, 367], "ζ = 3/4*": [7, 17, 22, 24, 38, 41, 43, 49, 58, 59, 62, 71, 103, 108, 111, 113, 115, 116, 120, 122, 126, 130, 131, 137, 143, 144, 148, 149, 149, 150, 151, 153, 155, 155, 159, 162, 164, 166, 169, 170, 171, 173, 177, 180, 184, 196, 207, 209, 209, 219, 220, 226, 227, 229, 233, 235, 241, 249, 249, 252, 255, 264, 266, 276, 277, 281, 282, 282, 282, 309, 310, 329, 331, 337, 338, 339, 344, 347, 359, 363, 365], "ζ = 3/2": [10, 12, 20, 28, 38, 46, 48, 51, 59, 63, 66, 66, 101, 107, 108, 114, 116, 117, 120, 121, 125, 128, 130, 134, 143, 146, 147, 148, 150, 151, 153, 154, 155, 158, 160, 163, 168, 168, 168, 169, 169, 176, 179, 179, 182, 194, 197, 208, 215, 218, 219, 221, 227, 234, 234, 237, 237, 249, 251, 251, 253, 264, 270, 275, 277, 279, 281, 281, 283, 308, 312, 328, 332, 335, 339, 341, 346, 352, 355, 358, 367]}, "(ζ, ζ, 0)": {"ζ = 0": [0, 0, 0, 14, 22, 22, 37, 40, 44, 65, 65, 80, 109, 109, 115, 115, 115, 115, 120, 122, 122, 129, 135, 137, 145, 145, 147, 150, 151, 151, 152, 153, 157, 158, 158, 166, 166, 168, 168, 169, 170, 176, 177, 177, 182, 192, 193, 208, 208, 219, 221, 228, 229, 233, 234, 235, 237, 248, 248, 253, 264, 265, 265, 273, 275, 279, 282, 282, 283, 312, 312, 326, 326, 331, 336, 339, 346, 351, 361, 361, 367], "ζ = 1/3*": [9, 15, 24, 28, 37, 44, 52, 54, 58, 59, 63, 65, 102, 105, 110, 114, 115, 117, 118, 122, 125, 129, 134, 139, 141, 142, 146, 148, 149, 150, 151, 152, 154, 157, 160, 163, 164, 168, 169, 169, 171, 173, 178, 179, 187, 198, 201, 209, 210, 217, 220, 226, 227, 229, 233, 234, 243, 250, 251, 251, 252, 264, 267, 274, 278, 281, 281, 281, 282, 309, 312, 328, 331, 336, 336, 344, 345, 347, 358, 363, 364], "ζ = 1/2": [10, 12, 20, 28, 38, 46, 48, 51, 59, 63, 66, 66, 101, 107, 108, 114, 116, 117, 120, 121, 125, 128, 130, 134, 143, 146, 147, 148, 150, 151, 153, 154, 155, 158, 160, 163, 168, 168, 168, 169, 169, 176, 179, 179, 182, 194, 197, 208, 215, 218, 219, 221, 227, 234, 234, 237, 237, 249, 251, 251, 253, 264, 270, 275, 277, 279, 281, 281, 283, 308, 312, 328, 332, 335, 339, 341, 346, 352, 355, 358, 367]}, "(0, 0, ζ)": {"ζ = 0": [0, 0, 0, 14, 14, 22, 22, 40, 55, 65, 65, 80, 109, 109, 115, 115, 115, 115, 120, 122, 122, 129, 135, 137, 145, 145, 148, 150, 150, 151, 151, 153, 158, 158, 158, 166, 168, 168, 168, 169, 169, 176, 177, 177, 183, 192, 192, 208, 208, 221, 221, 228, 229, 232, 234, 235, 235, 248, 248, 253, 264, 265, 265, 275, 275, 276, 282, 282, 283, 312, 312, 326, 326, 336, 336, 339, 340, 351, 361, 361, 367], "ζ = 3/4*": [9, 9, 22, 22, 27, 27, 37, 41, 56, 61, 61, 77, 109, 109, 112, 112, 118, 118, 119, 122, 122, 128, 134, 137, 145, 145, 149, 150, 150, 152, 152, 152, 157, 157, 157, 162, 162, 167, 168, 170, 170, 175, 177, 177, 182, 200, 200, 209, 209, 220, 220, 227, 229, 233, 233, 235, 238, 248, 248, 252, 260, 264, 264, 276, 276, 280, 282, 282, 283, 310, 310, 329, 329, 336, 336, 339, 342, 350, 360, 360, 367], "ζ = 3/2": [12, 12, 22, 22, 40, 40, 40, 51, 55, 55, 64, 74, 107, 107, 111, 111, 114, 118, 118, 125, 125, 128, 130, 139, 144, 144, 148, 148, 150, 151, 152, 152, 154, 154, 155, 162, 162, 166, 172, 172, 172, 173, 176, 176, 181, 208, 208, 209, 209, 219, 219, 227, 227, 229, 229, 237, 243, 249, 249, 251, 256, 264, 264, 277, 277, 282, 282, 282, 283, 308, 308, 331, 331, 337, 337, 339, 347, 348, 359, 359, 367]}}, "density_of_states": {"bin_width_cm-1": 20, "percent_of_modes": [3, 4, 5, 3, 0, 8, 6, 14, 11, 3, 6, 7, 6, 6, 4, 2, 6, 4, 3]}, "mean_frequency_cm-1": 188, "mean_frequency_by_element_cm-1": {"In": 28, "Nb": 212, "V": 172, "Cl": 199}, "debye_temperature_of_the_mean_frequency_K": 361, "widest_gap_cm-1": 24, "branch_groups": [{"branches": 12, "range_cm-1": [0, 80], "kinetic_energy_percent": {"In": 50, "Cl": 31, "Nb": 19}}, {"branches": 57, "range_cm-1": [99, 284], "kinetic_energy_percent": {"Cl": 74, "Nb": 21}}, {"branches": 2, "range_cm-1": [308, 312], "kinetic_energy_percent": {"Cl": 96}}, {"branches": 10, "range_cm-1": [326, 367], "kinetic_energy_percent": {"Cl": 64, "Nb": 35}}], "zero_point_energy_meV_per_atom": 35.0, "vibrational_free_energy_meV_per_atom": {"50 K": 34, "100 K": 30, "200 K": 10, "298 K": -19, "600 K": -152, "1000 K": -388}, "vibrational_entropy_J_per_K_mol_atoms": {"50 K": 4.9, "100 K": 12.0, "200 K": 24.5, "298 K": 33.3, "600 K": 50.0, "1000 K": 62.5}, "isochoric_heat_capacity_J_per_K_mol_atoms": {"50 K": 6.5, "100 K": 14.3, "200 K": 21.0, "298 K": 23.0, "600 K": 24.4, "1000 K": 24.8}, "isochoric_specific_heat_at_298_K_J_per_g_K": 0.42, "mean_on_site_force_constant_N_per_m": {"In": 8, "Nb": 294, "V": 97, "Cl": 97}, "rms_displacement_along_one_axis_at_298_K_Å": null, "rms_displacement_along_one_axis_at_0_K_Å": null, "rms_displacement_by_axis_at_298_K_Å": null}, "ground_state": {"method": "r²SCAN+U", "program": "dft", "energy_above_hull_meV_per_atom": 9, "magnetic_order": "ferromagnetic", "kind_of_order_is_decided_in_this_method": false}, "notes_on_the_results": {"notes": ["The mode of 6 cm⁻¹ at q = (1/2, 0, 1/2) is within the calculation's noise of zero, and so might be imaginary.", "The optical frequencies at Γ are without the shift of the longitudinal modes, which takes none above the highest.", "The zone's boundary is listed only where a wave doubles the cell. The softest mode there has 93% of its kinetic energy on In, and moves the atoms mostly perpendicular to c. In moves furthest.", "A mode at Γ or on the zone's boundary is too soft, beside the calculation's noise, to be sure of its frequency or that it's real, so the displacements are unsettled and may be far off, and the sums at 50 to 200 K are less sure than the rest.", "The forces are those of its calculated ferromagnetic order at 0 K.", "The remaining notes are on the crystal's structure and ground state.", "The magnetic order is undecided, since the lowest states are too close to rank with confidence. The spins lie 9.2 Å or more apart and hardly couple, so they would be paramagnetic at all but the lowest temperatures."]}, "run_times": {"this_property": ["r²SCAN+U single point, 127 runs (spin-polarised): from 28 s (27 atoms, 128 k-points) to 6.8 min (54 atoms, 64 k-points) on 16 vCPUs, summing to 8.6 h.", "PBEsol+U single point (27 atoms, 16 k-points, spin-polarised): 11 s on 4 vCPUs (AMD EPYC).", "PBEsol+U single point (27 atoms, 4×4×4 k-mesh, spin-polarised): 15 s on 16 vCPUs (AMD EPYC).", "PBEsol+U relaxation, 2 runs (27 atoms, spin-polarised): 17 s (4×4×4 k-mesh, 2 steps) and 24 s (50 k-points, 7 steps) on 16 vCPUs (AMD EPYC).", "PBEsol+U single point with band energies, 2 runs (27 atoms, 4×4×4 k-mesh, spin-polarised): 27 s (bands at 41 k-points) and 31 s (bands at 18 k-points) on 16 vCPUs.", "PBEsol+U DFPT permittivity and Born charges with their ground state (27 atoms, 4×4×4 k-mesh, further k-points of its own for the field's response, spin-polarised): 3.0 min on 16 vCPUs (Intel Xeon).", "phonopy, phonon spectrum and thermal properties from given force constants (27 atoms): 8 s on 4 vCPUs (AMD EPYC).", "phonopy, phonon density of states from given force constants (27 atoms): 4 s on 4 vCPUs (AMD EPYC).", "phonopy, phonon dispersion from given force constants (27 atoms): 2 s on 4 vCPUs (AMD EPYC).", "Together these used 140 vCPU-hours."]}}